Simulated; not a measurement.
{"formula": "MnSb4S7", "space_group": "C2/m", "property": "refractive index and optical absorption", "method": {"name": "r²SCAN+rVV10 by independent particles, moved to HSE06's gap, without excitons, local fields, phonons or spin–orbit coupling", "program": "dft", "known_error": "We have no test on magnets, and in our tests on 54 other crystals with direct gaps over 1.2 eV, it missed the refractive index measured below the gap by 3% on average."}, "notes": ["In a magnet one shift for all transitions is crude, and those within an ion's own shell, which colour many such crystals, are missing. Its magnetic order, with its orbitals, has less symmetry than the given structure, and so adds to any difference between polarisations. Domains, or warmth, would average that part out. Local fields would lower the index and the absorption most for light polarised perpendicular to its layers. In our tests on four layered semiconductors, that index less the one within the layers was 0.2 to 0.6 too high, so a large birefringence may be half the real one, and a small one many times too small or of the wrong sign. If p, d or f levels of Sb form a band edge, spin–orbit coupling mixes them, which can brighten a weak or forbidden transition, though not one that parity forbids, and can shrink the spread between polarisations.", "Spin–orbit coupling, which is left out, narrows the band gap by an estimated 0.12 eV, and may move the onsets by as much.", "The onsets share the error of HSE06's gap. In our tests on eight chalcogenides of divalent manganese, HSE06 missed the measured gap by 0.3 eV on average, and was about 1 eV too narrow in the one oxide.", "The remaining notes are on the crystal's structure and ground state.", "A non-collinear magnetic order, of which none was calculated, may be lower.", "Without a U, the gap in r²SCAN+rVV10 of a compound with moments on an open d shell can be several times too narrow.", "With spin–orbit coupling a gap in r²SCAN+rVV10 is usually too narrow, so it needn't be nearer the real one than the gap without.", "r²SCAN+rVV10 can choose the wrong magnetic order, or give one to a crystal that really has none."], "values": {"refractive_index_at_long_wavelengths": 3.69, "electronic_permittivity": 13.6, "refractive_index_at_589_nm": 4.14, "refractive_index_at_589_nm_by_polarisation": {"at 27° from c": 3.89, "at 27° from b": 4.18, "nearly perpendicular to the bc plane": 4.37}, "birefringence_at_long_wavelengths": 0.841, "birefringence_at_589_nm": 0.474, "abbe_number": null, "onset_of_direct_absorption_at_1_per_μm_eV": 1.27, "onset_above_band_gap_eV": 0.12, "onset_of_direct_absorption_at_10_per_μm_eV": 1.66, "direct_absorption_at_589_nm_per_μm": 26, "efficiency_of_an_ideal_solar_cell_0.5_μm_thick_by_direct_absorption_percent": 30.3}, "structure": {"cell": {"a": 12.664, "b": 3.867, "c": 11.954, "beta": 104.56}, "sites": [["Mn", "2a", 0, 0, 0], ["Sb", "4i", 0.1232, 0, 0.4339], ["Sb", "4i", 0.3255, 0, 0.1546], ["S", "2d", 0, 0.5, 0.5], ["S", "4i", 0.0314, 0, 0.8047], ["S", "4i", 0.2545, 0, 0.6334], ["S", "4i", 0.3513, 0, 0.9545]], "relaxed_in": "r²SCAN+rVV10", "starting_structure": "a calculated one, made by putting other elements into a structure from the Materials Project or the Crystallography Open Database and relaxing it with the learned potential PET-OMat"}, "ground_state": {"method": "r²SCAN+rVV10", "program": "dft", "energy_above_hull_meV_per_atom": 21, "magnetic_order": "antiferromagnetic"}, "notes_on_the_results": {"notes": ["Every transition is moved up by 0.27 eV, which makes the least direct gap 1.16 eV, as in HSE06. That is also its band gap.", "The transition across r²SCAN+rVV10's least direct gap is weak: its Kane energy 2|p|²/m is 0.93 eV, as a mean over polarisations. The first transition at that point whose mean Kane energy is 1 eV or more lies 0.44 eV higher.", "Some polarisation reaches 1 per μm at 1.16 eV, and at 1.51 eV all of them do, a spread of 0.35 eV. The first polarisation lies at 19° from a and the last at 31° from c, 88° apart.", "Up to 8 eV, the mean ε₂, smoothed, has a peak of 16 at 3.8 eV.", "Light of 589 nm lies above the direct gap, so the index there is the real part of a complex one, which we haven't tested and which can change fast with the wavelength. The mean index doesn't rise from 656 nm to 486, where it is 4.54 and 4.22, so it has no Abbe number.", "Sunlight (AM1.5G) offers 42.2 mA/cm² above the band gap of 1.16 eV, of which a film 500 nm thick on a mirror, with no reflection at its front, absorbs 38.2. With only the radiative loss of a perfect absorber with that gap, a film's efficiency would be 30.3%."]}, "run_times": {"this_property": ["HSE06 single point with band energies (24 atoms, 18 k-points, bands at 10 k-points, spin-polarised): 81 s on 32 vCPUs (AMD EPYC).", "PBEsol+U single point (24 atoms, 6 k-points, spin-polarised): 9 s on 4 vCPUs (AMD EPYC).", "HSE06 single point (24 atoms, 18 k-points, spin-polarised): 4.7 min on 32 vCPUs (AMD EPYC).", "r²SCAN+rVV10 single point with independent-particle optics, 2 runs (24 atoms, 90 k-points, spin-polarised): 77 s (1 k-point for the optics, 45 empty bands) and 43 min (115 empty bands) on 16 vCPUs (AMD EPYC).", "Together these used 15 vCPU-hours."]}}